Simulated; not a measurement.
{"film": "amorphous InGaZnO₄", "gas": "H₂S", "bond": "In–O", "reaction": "In–O + H₂S → In–SH + H–O", "method": "Plane-wave PAW DFT in VASP 6.6.1, at Γ, in fixed periodic cells with one molecule and no spin. The learned potential PET-MAD, with D3(BJ), proposed paths from each bond's roomiest sides, chose the bonds that DFT repeats, and chose the optimiser's steps. r²SCAN+rVV10 converged every minimum and saddle on its own forces at 400 eV, and relaxed down both sides of each saddle. Vibrations, and the energies that an outcome or a doubt quotes, are also at those settings. The other energies are single points at those structures, at 600 eV and with harder PAW datasets for most non-metals, in r²SCAN+rVV10, r²SCAN, rev-vdW-DF2 and PBE0-D3(BJ), of which the last three may prefer other structures. The top and the products were also tried as a triplet and with opposed spins, in r²SCAN+rVV10.", "cells": "The film is modelled by 6 periodic cells, with no surface, which were chosen from 8 for a low energy and a wide gap. First the learned potential PET-MAD-S 1.6 quenched them from the melt at a median of about 60 K/ps, with springs to keep hot anions from pairing. r²SCAN, in an earlier build of our DFT code, then aged each by keeping whichever of over 100 local disturbances lowered it, and r²SCAN+rVV10 relaxed it to zero stress. This record uses 3 of them, with their atoms relaxed again in VASP.", "atoms_in_a_cell": {"Ga": 15, "In": 15, "O": 60, "Zn": 15}, "check_against_measurements": "These reactions missed our check against the literature, which is thin, and covers only H₂O and H₂ at Si–O, Ge–O, Si–Si and Si–N. With zero-point energies, r²SCAN+rVV10's lowest energies of reaction were 0.5 to 1.6 eV under four measured enthalpies, in silica, a sodium silicate and amorphous silicon, with one sign right. That mean error of 1.1 eV, or 530% of their size, misses both our first mark of 35% and the looser 0.3 eV that replaced it. Looking afterwards, we found each measured value between our lowest and typical ones, so these quickly made cells' most strained bonds are probably weaker than those that such measurements see. Only two of three measured orders were right, as H₂ came out harder to free from silicon than from its nitride. Two barriers met their mark of 25% on average, which says little: H₂'s release from silicon was 36% too high, and SiO₂'s typical barrier for H₂O matched a value that a model only extrapolates from the growth of cracks.", "known_errors": "In 14 such reactions of small molecules, all four functionals put the top too low against CCSD(T), by 0.16 to 0.23 eV on average (12 to 18%). So their agreement doesn't bound the error, and a rate may be 10³ to 10⁴ times too high at 25 °C, though tunnelling would raise the true one. Their energies of reaction were 0.03 to 0.05 eV off (4 to 8%). At 26 bonds in films, none of them a sulphide or selenide, our second DFT code agreed in r²SCAN+rVV10 to about 0.01 eV (1 to 2%). So did a 2×2×2 mesh, but for In₂O₃ and silicon's Si–Si, where it was 0.05 to 0.08 eV higher (3 to 13%). The search can miss the molecule's lowest pose near a bond, which leaves a barrier too low. The rest is by the learned potential. In a cell twice as wide, tops moved by 0.05 eV on average (3%) and products by 0.08 eV (13%), mostly down. The choice of random bonds leaves a typical value unsure by about 0.2 eV (11% of a top, and 27% of an energy of reaction), and a lowest value depends on these cells' few most strained bonds. The search is less sure in a film with a metal. In three of six such cases, twice the effort found a top or products 0.3 to 0.4 eV lower (about half the lowest values' mean size). It moved medians by up to 0.4 eV (45% of their mean size) for H₂O, and by up to 1.9 eV (160%) for HBr in Al₂O₃, so a large molecule's typical values in a dense film mean little.", "definitions": "The molecule H–Y splits across one of the film's bonds M–X, to give M–Y and X–H. Here M is In, X is O, and Y is the molecule's S. At a metal, Y usually ends among several cations, of which M is only one and needn't be the nearest, so a film's different bonds can give much the same products. Energies over the free gas include the strain of making room in a cell of fixed volume, which a surface would spare, and which can outweigh the bonds' own energies in a dense film or for a large molecule. The molecule reacts alone, inside the film. A second molecule, a surface, a charge or a radical can lower the barrier greatly. Other reactions, as where H goes to an atom that isn't bonded to M, weren't searched, and may be easier or end lower. These products too may lie lower once they have moved further apart. The top is the path's highest saddle, and the barrier counts from the lowest minimum found before it, which is usually the intact molecule near the bond or bound to M. Its way through the film to that minimum isn't included, and may be the slower step. The potential also proposed other forms of the molecule and of the products near the path's two ends, and the ways between those and the path weren't followed. The energy of reaction is that of the products' lowest form found. Where the film relaxed lower once the gas was taken away, energies count from that. Rates are for one bond, by harmonic transition-state theory, with no tunnelling or back reaction. Only the molecule, M, X and X's own H vibrate, none more softly than 60 cm⁻¹. A prefactor goes with the barrier as given, and so holds the zero-point term. The rate at 1 bar is the rate once there times the chance that a molecule is there, in equilibrium with an ideal gas, and free energies have each gas at 1 bar. The film needn't last at these temperatures.", "search": "The cells have 242 such bonds. The potential searched 24 at random, and 24 more whose tops or products were their cell's lowest in a quicker look at the rest. At the random ones it found products that didn't last at 9, other bonds reacting too or instead at 9, the molecule falling apart once it was put there at 4 and a saddle at 2. Those counts aren't DFT's. At each bond with a barrier the potential then tried eight more poses of the intact molecule, and any in which the film had moved far or settled was passed over. DFT relaxed the lowest if it looked likely to add at least 0.08 eV and a tenth to the barrier, beyond any lasting change of the film at the path's start. ", "summary_eV": {"the lowest top over the free gas": {"note": "Of the 6 bonds studied, the molecule falls apart from a start with the bond already open at 3 and splits at another bond first at 1. The lowest start from which it falls apart lies about 1.1 eV over the free gas, in r²SCAN+rVV10."}, "the barrier at the bond with the lowest top": {"note": "Of the 6 bonds studied, the molecule falls apart from a start with the bond already open at 3 and splits at another bond first at 1."}, "the lowest energy of reaction": {"r²SCAN+rVV10": -0.43, "r²SCAN": 0.03, "rev-vdW-DF2": -0.05, "PBE0-D3(BJ)": -0.6, "note": "M and X stay bonded."}, "a typical top over the free gas": {"r²SCAN+rVV10": 3.23, "r²SCAN": 3.69, "rev-vdW-DF2": 3.41, "PBE0-D3(BJ)": 3.14, "note": "It's over 2 bonds. The potential found a path of this reaction's own at only 6 of 24 random bonds. Of the 3 typical bonds studied, the molecule falls apart from a start with the bond already open at 1. M and X stay bonded at 2 of them."}, "a typical barrier": {"note": "None is given at a metal, where it would mostly measure dragging a bound molecule from another cation to a crowded bond."}, "a typical energy of reaction": {"r²SCAN+rVV10": 2.07, "r²SCAN": 2.54, "rev-vdW-DF2": 2.37, "PBE0-D3(BJ)": 1.88, "note": "It's over 3 bonds. The potential found a path of this reaction's own at only 6 of 24 random bonds. M and X stay bonded at 2 of them."}}, "methods_agree_on": {"the sign of the lowest energy of reaction": false, "the sign of a typical energy of reaction": true, "the order of the bonds' tops": true, "the order of their energies of reaction": false}, "bonds": [{"cell": 1, "atoms_M_and_X": [23, 52], "chosen_for": "being typical", "outcome": "The path has one saddle. The barrier counts from another minimum of the molecule's, which lies 0.02 eV under the path's start. M and X stay bonded in the products.", "over_the_free_gas_and_the_bare_film_eV": {"before the top": {"r²SCAN+rVV10": 2.3, "r²SCAN": 2.77, "rev-vdW-DF2": 2.53, "PBE0-D3(BJ)": 2.21}, "top": {"r²SCAN+rVV10": 2.62, "r²SCAN": 3.08, "rev-vdW-DF2": 2.85, "PBE0-D3(BJ)": 2.52}, "products": {"r²SCAN+rVV10": 2.11, "r²SCAN": 2.57, "rev-vdW-DF2": 2.46, "PBE0-D3(BJ)": 1.89}}, "barrier_eV": {"r²SCAN+rVV10": 0.32, "r²SCAN": 0.32, "rev-vdW-DF2": 0.32, "PBE0-D3(BJ)": 0.31}, "r²SCAN+rVV10": {"zero-point_energies_to_add_eV": {"before the top": 0.13, "top": 0.1, "products": 0.18}, "top's_imaginary_wavenumber_with_the_rest_of_the_film_held_per_cm": 219, "bare_film": {"M's_neighbours_Å": "O 2.10, O 2.15, O 2.17, O 2.19, O 2.32, O 2.35", "X's_neighbours_Å": "In 2.16, In 2.17, In 2.19, In 2.56", "angles_at_X_from_M_degrees": [108, 112, 139], "distances_Å": {"M–X": 2.19}, "Bader_charges": {"M": 1.96, "X": -1.28}, "gap_at_Γ_eV": {"r²SCAN+rVV10": 1.49, "PBE0-D3(BJ)": 3.42}}, "before the top": {"distances_Å": {"M–X": 2.32, "M–Y": 2.68, "Y–H": 1.38, "X–H": 4.04}, "Bader_charges": {"M": 1.95, "X": -1.27, "Y": -0.12, "H": 0.15}, "Y's_neighbours_Å": "H 1.34, H 1.38, Zn 2.43, In 2.68, In 2.93, In 3.12", "other_bonds_changed": {"made": {"In–S(Y)": 1, "Zn–S(Y)": 1}}, "gap_at_Γ_eV": {"r²SCAN+rVV10": 1.16, "PBE0-D3(BJ)": 2.95}}, "top": {"distances_Å": {"M–X": 2.38, "M–Y": 2.71, "Y–H": 1.37, "X–H": 1.64}, "Bader_charges": {"M": 1.95, "X": -1.26, "Y": -0.13, "H": 0.13}, "other_bonds_changed": {"made": {"In–S(Y)": 1, "Zn–S(Y)": 1}}, "gap_at_Γ_eV": {"r²SCAN+rVV10": 1.12, "PBE0-D3(BJ)": 2.89}}, "products": {"distances_Å": {"M–X": 2.49, "M–Y": 2.61, "Y–H": 1.97, "X–H": 0.99}, "Bader_charges": {"M": 1.93, "X": -1.27, "Y": -0.52, "H": 0.54}, "Y's_neighbours_Å": "H 1.34, Zn 2.51, In 2.61, In 2.92, In 3.00", "other_bonds_changed": {"made": {"In–S(Y)": 1, "Zn–S(Y)": 1}, "parted": {"In–O(X)": 1}}, "gap_at_Γ_eV": {"r²SCAN+rVV10": 1.02, "PBE0-D3(BJ)": 2.75}}, "atoms_about_M_at_the_top_Å": "In(M) 0.00 0.00 0.00; O 1.26 1.00 -1.41; O -1.46 -0.09 -1.58; O -0.81 2.03 -0.01; O 1.61 0.58 1.50; O 1.67 -1.50 -0.39; O(X) -1.07 -1.95 0.82; H(H) -1.79 -0.77 1.72; S(Y) -1.78 0.57 1.97; H -2.53 0.78 0.88; In -3.14 -1.97 -0.04; In -0.66 -2.17 3.14; O -0.64 -0.21 4.07; In -0.85 -4.19 0.63; O -4.25 -0.70 1.10; O -1.66 3.33 2.87; O -2.85 -2.03 3.34; Zn -3.86 -0.29 3.10; O -3.01 -4.04 0.54; O -1.14 -4.20 2.70; In -1.46 1.81 4.59; O -3.57 1.46 4.12", "rates": {"25 °C": {"log10_prefactor_per_s": 13.4, "log10_rate_once_there_per_s": 7.9, "log10_rate_at_1_bar_per_s": -41.7, "its_range_over_the_methods": [-49.5, -40.0], "free_energy_of_reaction_eV": 2.78}, "400 °C": {"log10_prefactor_per_s": 13.3, "log10_rate_once_there_per_s": 10.9, "log10_rate_at_1_bar_per_s": -16.2, "its_range_over_the_methods": [-19.6, -15.5], "free_energy_of_reaction_eV": 3.45}, "900 °C": {"log10_prefactor_per_s": 13.3, "log10_rate_once_there_per_s": 11.9, "log10_rate_at_1_bar_per_s": -7.4, "its_range_over_the_methods": [-9.4, -6.9], "free_energy_of_reaction_eV": 4.3}}}}, {"cell": 1, "atoms_M_and_X": [27, 85], "chosen_for": "a low top", "outcome": "The intact molecule has a shallow minimum there, from which a scan found no hump of over 0.06 eV. The products' lowest form is 0.33 eV under the path's own end.", "over_the_free_gas_and_the_bare_film_eV": {"before the top": {"r²SCAN+rVV10": 1.06, "r²SCAN": 1.52, "rev-vdW-DF2": 1.37, "PBE0-D3(BJ)": 1.0}, "products": {"r²SCAN+rVV10": -0.08, "r²SCAN": 0.38, "rev-vdW-DF2": 0.35, "PBE0-D3(BJ)": -0.26}}, "r²SCAN+rVV10": {"zero-point_energies_to_add_eV": {"before the top": 0.14, "products": 0.17}, "bare_film": {"M's_neighbours_Å": "O 2.09, O 2.12, O 2.20, O 2.21, O 2.25", "X's_neighbours_Å": "Zn 1.93, In 2.09, In 2.10", "angles_at_X_from_M_degrees": [93, 132], "distances_Å": {"M–X": 2.09}, "Bader_charges": {"M": 1.92, "X": -1.24}, "gap_at_Γ_eV": {"r²SCAN+rVV10": 1.49, "PBE0-D3(BJ)": 3.42}}, "before the top": {"distances_Å": {"M–X": 3.64, "M–Y": 2.64, "Y–H": 1.34, "X–H": 2.02}, "Bader_charges": {"M": 1.88, "X": -1.24, "Y": 0.05, "H": -0.02}, "Y's_neighbours_Å": "H 1.34, H 1.36, In 2.64, In 3.12", "other_bonds_changed": {"made": {"In(M)–O": 2, "O–Zn": 1, "O(X)–Zn": 1}, "parted": {"In(M)–O": 1, "O–Zn": 1}}, "gap_at_Γ_eV": {"r²SCAN+rVV10": 1.31, "PBE0-D3(BJ)": 3.14}}, "products": {"distances_Å": {"M–X": 4.12, "M–Y": 2.53, "Y–H": 2.48, "X–H": 0.97}, "Bader_charges": {"M": 1.84, "X": -1.25, "Y": -0.68, "H": 0.6}, "Y's_neighbours_Å": "H 1.38, Ga 2.47, In 2.53", "other_bonds_changed": {"made": {"Ga–S(Y)": 1, "Ga–O": 1, "In(M)–O": 2, "O–Zn": 1, "O(X)–Zn": 1}, "parted": {"Ga–O": 1, "In–O": 1, "In(M)–O": 1}}, "gap_at_Γ_eV": {"r²SCAN+rVV10": 1.43, "PBE0-D3(BJ)": 3.12}}, "atoms_about_M_in_the_products_Å": "In(M) 0.00 0.00 0.00; O -1.19 0.55 -1.63; O -1.12 0.85 1.73; O 1.48 -0.36 1.69; O 1.99 0.71 -0.83; O -1.87 -1.49 0.17; S(Y) 0.69 -2.17 -1.11; H 0.93 -1.38 -2.22; Zn -1.47 -1.06 2.15; O 0.05 2.89 -0.34; Zn 2.93 -0.65 0.30; Ga -1.61 -3.02 -0.93; H(H) 2.17 -2.92 0.74; O 1.79 -0.51 -3.33; O(X) 3.07 -2.72 0.41; In 1.68 -1.91 3.34; O -0.81 -4.37 0.05; O 4.72 -0.26 0.82; O 2.42 -3.86 2.80; O 1.97 -4.06 -2.87; In 3.20 -4.12 -1.20; Zn 4.28 -3.13 2.03; O 2.09 -5.73 -0.28; O 5.81 -3.23 0.85", "rates": {"25 °C": {"free_energy_of_reaction_eV": 0.59}, "400 °C": {"free_energy_of_reaction_eV": 1.26}, "900 °C": {"free_energy_of_reaction_eV": 2.11}}}, "doubts": ["Some of these results are doubtful; see the notes after them."], "notes_on_the_results": {"doubts": ["With the gas taken from the path's start, the film relaxes to a form 0.38 eV over its first, so energies over the bare film may be too high by as much."]}}, {"cell": 1, "atoms_M_and_X": [29, 37], "chosen_for": "a low top", "outcome": "With the bond already open, the molecule falls apart. It was let go from a structure that the potential had relaxed with the molecule held together, which is no minimum, and which r²SCAN+rVV10 at 400 eV puts about 1.9 eV over the free gas. ", "over_the_free_gas_and_the_bare_film_eV": {"products": {"r²SCAN+rVV10": -0.18, "r²SCAN": 0.35, "rev-vdW-DF2": -0.2, "PBE0-D3(BJ)": -0.06}}, "r²SCAN+rVV10": {"zero-point_energies_to_add_eV": {"products": 0.19}, "bare_film": {"M's_neighbours_Å": "O 2.07, O 2.10, O 2.18, O 2.22, O 2.23, O 2.44", "X's_neighbours_Å": "Ga 1.89, Zn 1.98, Zn 2.08, In 2.23", "angles_at_X_from_M_degrees": [95, 123, 126], "distances_Å": {"M–X": 2.23}, "Bader_charges": {"M": 1.93, "X": -1.3}, "gap_at_Γ_eV": {"r²SCAN+rVV10": 1.49, "PBE0-D3(BJ)": 3.42}}, "products": {"distances_Å": {"M–X": 3.78, "M–Y": 2.52, "Y–H": 2.84, "X–H": 0.98}, "Bader_charges": {"M": 1.86, "X": -1.27, "Y": -0.46, "H": 0.61}, "Y's_neighbours_Å": "H 1.34, Zn 2.36, In 2.52, In 2.68", "other_bonds_changed": {"made": {"Ga–O": 4, "In–O": 4, "In–S(Y)": 1, "In(M)–O": 1, "Zn–S(Y)": 1}, "parted": {"Ga–O": 2, "In–O": 4, "In(M)–O": 1, "O–Zn": 1}}, "gap_at_Γ_eV": {"r²SCAN+rVV10": 1.42, "PBE0-D3(BJ)": 3.19}}, "atoms_about_M_in_the_products_Å": "In(M) 0.00 0.00 0.00; O 0.52 -1.90 -0.77; O 0.97 -0.75 1.72; O -0.71 1.88 0.71; O -1.72 -1.22 0.81; O 1.25 1.47 -1.24; S(Y) -1.55 0.52 -1.92; H -0.62 1.22 -2.58; Zn -0.67 -1.32 2.56; H(H) 1.09 0.24 -2.91; In -3.00 1.95 -0.17; Zn 1.53 -2.19 -2.45; O(X) 1.27 -0.50 -3.53; O -4.00 0.03 -0.61; O 4.00 0.33 -2.23; O -1.58 -0.82 -4.42; Zn -2.85 0.67 -3.88; Zn 3.24 -0.40 -3.85; O -2.28 2.58 -3.97; O 0.39 1.62 -5.04; Ga -0.11 -0.14 -5.38; O 0.69 -1.67 -6.11", "rates": {"25 °C": {"free_energy_of_reaction_eV": 0.5}, "400 °C": {"free_energy_of_reaction_eV": 1.15}, "900 °C": {"free_energy_of_reaction_eV": 1.98}}}}, {"cell": 2, "atoms_M_and_X": [19, 42], "chosen_for": "being typical", "outcome": "With the bond already open, the molecule falls apart. It was let go from a structure that the potential had relaxed with the molecule held together, which is no minimum, and which r²SCAN+rVV10 at 400 eV puts about 3.4 eV over the free gas. ", "over_the_free_gas_and_the_bare_film_eV": {"products": {"r²SCAN+rVV10": 1.64, "r²SCAN": 2.1, "rev-vdW-DF2": 1.95, "PBE0-D3(BJ)": 1.41}}, "r²SCAN+rVV10": {"zero-point_energies_to_add_eV": {"products": 0.19}, "bare_film": {"M's_neighbours_Å": "O 2.09, O 2.13, O 2.20, O 2.23, O 2.26, O 2.45", "X's_neighbours_Å": "Ga 1.86, In 2.13, In 2.17", "angles_at_X_from_M_degrees": [98, 136], "distances_Å": {"M–X": 2.13}, "Bader_charges": {"M": 1.92, "X": -1.29}, "gap_at_Γ_eV": {"r²SCAN+rVV10": 1.32, "PBE0-D3(BJ)": 3.24}}, "products": {"distances_Å": {"M–X": 3.54, "M–Y": 2.43, "Y–H": 2.48, "X–H": 0.98}, "Bader_charges": {"M": 1.83, "X": -1.3, "Y": -0.49, "H": 0.61}, "Y's_neighbours_Å": "H 1.36, In 2.43, Zn 2.44, In 2.73, Zn 2.84", "other_bonds_changed": {"made": {"In–S(Y)": 1, "In(M)–O": 1, "In–O": 1, "O–Zn": 1, "Zn–S(Y)": 1}, "parted": {"In(M)–O": 2, "In–O": 1, "O–Zn": 3}}, "gap_at_Γ_eV": {"r²SCAN+rVV10": 1.38, "PBE0-D3(BJ)": 3.19}}, "atoms_about_M_in_the_products_Å": "In(M) 0.00 0.00 0.00; O 1.19 -0.36 1.68; O -0.58 2.02 -0.31; O 1.84 0.57 -1.00; O -0.50 -0.99 -1.88; S(Y) -1.84 -0.75 1.40; O 0.32 -2.53 0.10; H -1.22 -1.96 1.43; H(H) -2.87 0.20 -0.65; Zn 0.38 -1.81 2.80; O -3.10 1.41 0.79; O(X) -3.23 -0.26 -1.43; Ga -2.04 -0.29 -2.93; Ga -2.35 2.76 -0.39; Zn -1.31 0.19 3.58; O -1.33 -1.70 4.09; Ga -4.63 0.38 1.09; O -3.68 2.64 -1.79; O -4.54 -1.44 1.49; In -3.24 -2.27 3.20; O -3.65 0.46 -3.92; In -4.98 1.03 -2.12", "rates": {"25 °C": {"free_energy_of_reaction_eV": 2.32}, "400 °C": {"free_energy_of_reaction_eV": 2.99}, "900 °C": {"free_energy_of_reaction_eV": 3.85}}}}, {"cell": 2, "atoms_M_and_X": [25, 85], "chosen_for": "being typical", "outcome": "The path has one saddle. The barrier counts from another minimum of the molecule's, which lies 0.20 eV under the path's start. The products' lowest form is 0.36 eV under the path's own end. M and X stay bonded in the products.", "over_the_free_gas_and_the_bare_film_eV": {"before the top": {"r²SCAN+rVV10": 3.09, "r²SCAN": 3.57, "rev-vdW-DF2": 3.27, "PBE0-D3(BJ)": 3.07}, "top": {"r²SCAN+rVV10": 3.83, "r²SCAN": 4.31, "rev-vdW-DF2": 3.97, "PBE0-D3(BJ)": 3.77}, "products": {"r²SCAN+rVV10": 2.47, "r²SCAN": 2.95, "rev-vdW-DF2": 2.7, "PBE0-D3(BJ)": 2.33}}, "barrier_eV": {"r²SCAN+rVV10": 0.73, "r²SCAN": 0.73, "rev-vdW-DF2": 0.7, "PBE0-D3(BJ)": 0.7}, "r²SCAN+rVV10": {"zero-point_energies_to_add_eV": {"before the top": 0.16, "top": 0.05, "products": 0.18}, "top's_imaginary_wavenumber_with_the_rest_of_the_film_held_per_cm": 689, "bare_film": {"M's_neighbours_Å": "O 2.11, O 2.12, O 2.13, O 2.15, O 2.15", "X's_neighbours_Å": "In 2.07, In 2.12, In 2.18, In 2.56", "angles_at_X_from_M_degrees": [90, 99, 117], "distances_Å": {"M–X": 2.12}, "Bader_charges": {"M": 1.87, "X": -1.26}, "gap_at_Γ_eV": {"r²SCAN+rVV10": 1.32, "PBE0-D3(BJ)": 3.24}}, "before the top": {"distances_Å": {"M–X": 2.13, "M–Y": 3.0, "Y–H": 1.35, "X–H": 4.4}, "Bader_charges": {"M": 1.89, "X": -1.26, "Y": 0.02, "H": -0.04}, "Y's_neighbours_Å": "H 1.34, H 1.35, In 2.49, In 3.00, In 3.09", "other_bonds_changed": {"made": {"In–S(Y)": 1, "In–O": 2}, "parted": {"In–O": 2}}, "gap_at_Γ_eV": {"r²SCAN+rVV10": 1.28, "PBE0-D3(BJ)": 3.2}}, "top": {"distances_Å": {"M–X": 2.24, "M–Y": 2.95, "Y–H": 1.55, "X–H": 1.34}, "Bader_charges": {"M": 1.9, "X": -1.24, "Y": -0.2, "H": 0.31}, "other_bonds_changed": {"made": {"In–S(Y)": 1, "In–O": 1}, "parted": {"Ga–O": 1, "In–O": 1}}, "gap_at_Γ_eV": {"r²SCAN+rVV10": 1.13, "PBE0-D3(BJ)": 2.88}}, "products": {"distances_Å": {"M–X": 2.36, "M–Y": 2.9, "Y–H": 4.05, "X–H": 0.98}, "Bader_charges": {"M": 1.9, "X": -1.29, "Y": -0.39, "H": 0.61}, "Y's_neighbours_Å": "H 1.35, In 2.48, In 2.54, In 2.90", "other_bonds_changed": {"made": {"In–S(Y)": 2, "In–O": 1}, "parted": {"Ga–O": 1, "In–O": 1}}, "gap_at_Γ_eV": {"r²SCAN+rVV10": 1.04, "PBE0-D3(BJ)": 2.76}}, "atoms_about_M_at_the_top_Å": "In(M) 0.00 0.00 0.00; O -1.14 1.49 -0.76; O -0.14 0.92 1.89; O -0.13 -1.43 -1.57; O 1.85 0.30 -1.04; H(H) 1.55 -1.27 0.98; O(X) 0.38 -1.93 1.06; S(Y) 2.74 -0.28 1.05; O -2.58 -0.65 1.35; In -0.34 -3.25 -0.52; O 2.59 -2.77 -1.16; H 3.18 -0.63 2.29; O 0.81 -1.02 3.82; In 1.57 -2.69 2.63; O 2.66 1.73 2.74; In 4.22 -1.96 -0.01; O 3.58 -2.97 1.90; O 5.38 -0.12 0.04", "rates": {"25 °C": {"log10_prefactor_per_s": 14.5, "log10_rate_once_there_per_s": 2.1, "log10_rate_at_1_bar_per_s": -61.3, "its_range_over_the_methods": [-69.4, -60.2], "free_energy_of_reaction_eV": 3.14}, "400 °C": {"log10_prefactor_per_s": 13.7, "log10_rate_once_there_per_s": 8.2, "log10_rate_at_1_bar_per_s": -25.0, "its_range_over_the_methods": [-28.5, -24.5], "free_energy_of_reaction_eV": 3.81}, "900 °C": {"log10_prefactor_per_s": 13.5, "log10_rate_once_there_per_s": 10.4, "log10_rate_at_1_bar_per_s": -12.4, "its_range_over_the_methods": [-14.5, -12.2], "free_energy_of_reaction_eV": 4.65}}}}, {"cell": 3, "atoms_M_and_X": [25, 73], "chosen_for": "a low top and low products", "outcome": "By DFT, the molecule splits at another bond first, so only these products are given, as DFT relaxed them from the potential's. M and X stay bonded in the products.", "over_the_free_gas_and_the_bare_film_eV": {"products": {"r²SCAN+rVV10": -0.43, "r²SCAN": 0.03, "rev-vdW-DF2": -0.05, "PBE0-D3(BJ)": -0.6}}, "r²SCAN+rVV10": {"zero-point_energies_to_add_eV": {"products": 0.18}, "bare_film": {"M's_neighbours_Å": "O 2.07, O 2.12, O 2.13, O 2.22, O 2.27", "X's_neighbours_Å": "Zn 1.95, Ga 1.98, In 2.07, Ga 2.26", "angles_at_X_from_M_degrees": [93, 117, 129], "distances_Å": {"M–X": 2.07}, "Bader_charges": {"M": 1.9, "X": -1.28}, "gap_at_Γ_eV": {"r²SCAN+rVV10": 1.43, "PBE0-D3(BJ)": 3.34}}, "products": {"distances_Å": {"M–X": 2.21, "M–Y": 2.75, "Y–H": 3.99, "X–H": 1.0}, "Bader_charges": {"M": 1.9, "X": -1.32, "Y": -0.47, "H": 0.65}, "Y's_neighbours_Å": "H 1.34, Zn 2.31, Zn 2.71, In 2.75, Ga 2.82", "other_bonds_changed": {"made": {"Ga–O": 1, "Zn–S(Y)": 1}}, "gap_at_Γ_eV": {"r²SCAN+rVV10": 1.3, "PBE0-D3(BJ)": 3.03}}, "atoms_about_M_in_the_products_Å": "In(M) 0.00 0.00 0.00; O -1.50 0.01 -1.49; O 1.38 -0.45 -1.59; O -0.24 1.14 1.86; O(X) -0.60 -1.81 1.11; O 0.35 1.98 -0.99; S(Y) 2.51 -0.85 0.74; H(H) -1.12 -2.50 0.59; Ga 1.87 1.31 -1.78; O -2.71 0.16 1.46; Zn -2.26 -1.52 2.33; Ga 0.99 -2.89 1.95; H 3.05 -0.99 1.97; O 1.09 -1.50 3.27; O 1.23 -3.71 0.20; O -3.35 -1.89 -1.24; Zn 3.05 -2.74 -0.49; Ga -0.19 -4.05 -0.91; O -1.68 -3.95 0.15; Zn 4.68 0.17 -0.53; O -2.95 -3.28 2.77", "rates": {"25 °C": {"free_energy_of_reaction_eV": 0.24}, "400 °C": {"free_energy_of_reaction_eV": 0.91}, "900 °C": {"free_energy_of_reaction_eV": 1.77}}}}], "run_times": ["r²SCAN+rVV10 relaxation of the film alone, in VASP, 3 runs (105 atoms): 842 to 3,823 s each on 16 vCPUs (AMD EPYC).", "a search for the reaction's paths with the learned potential PET-MAD and D3(BJ), 3 runs (108 atoms): 3,000 to 4,020 s each on 8 vCPUs (AMD EPYC, Intel Xeon).", "r²SCAN+rVV10 search for the saddle and its two sides, in VASP, with the learned potential PET-MAD choosing the steps, 6 runs (108 atoms): 1,578 to 19,704 s each on 16 vCPUs (AMD EPYC, Intel Xeon).", "r²SCAN+rVV10 relaxation of the products, in VASP, with the learned potential PET-MAD choosing the steps, 6 runs (108 atoms): 552 to 1,907 s each on 16 vCPUs (AMD EPYC).", "single points in r²SCAN+rVV10, then rev-vdW-DF2, then r²SCAN, then PBE0-D3(BJ), in VASP, 15 runs (3 to 108 atoms): 213 to 13,341 s each on 16 vCPUs (AMD EPYC, Intel Xeon).", "r²SCAN+rVV10 vibrations of the reacting atoms, by finite differences, in VASP, 17 runs (105 to 108 atoms): 1,031 to 6,509 s each on 16 vCPUs (AMD EPYC, Intel Xeon).", "r²SCAN+rVV10 single points with no spin, opposed spins and as a triplet, in VASP, 8 runs (108 atoms): 1,635 to 5,930 s each on 16 vCPUs (AMD EPYC, Intel Xeon).", "r²SCAN+rVV10 relaxation of the film once the gas is taken out, in VASP, with the learned potential PET-MAD choosing the steps, 7 runs (105 atoms): 1,130 to 5,525 s each on 16 vCPUs (AMD EPYC, Intel Xeon).", "a search for the molecule's other poses with the learned potential PET-MAD and D3(BJ), 2 runs (108 atoms): 110 to 140 s each on 4 vCPUs (AMD EPYC).", "r²SCAN+rVV10 relaxation of the intact molecule, in VASP, with the learned potential PET-MAD choosing the steps (108 atoms): 728 s on 16 vCPUs (AMD EPYC).", "r²SCAN+rVV10 relaxation and vibrations of the free gas, in VASP (3 atoms): 383 s on 16 vCPUs (AMD EPYC)."]}